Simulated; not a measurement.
{"formula": "RbCu2TcBr8", "space_group": "C2/m", "property": "band gap", "method": {"name": "HSE06, without phonons or spin–orbit coupling", "program": "dft", "known_error": "In our tests HSE06 left no gap in two magnets that are measured to have one of about 1 eV or more."}, "notes": ["The calculation keeps the crystal's symmetry, so it could miss a gap that needs orbitals or charges to order, or atoms to pair.", "Spin–orbit coupling, which is left out, can open a gap in a partly filled 4d or 5d shell.", "The remaining notes are on the crystal's structure and ground state.", "r²SCAN binds monovalent Cu in halides too weakly against divalent Cu and the metal, by 0.3 to 0.5 eV for each Cu atom in our tests against measurement. So it makes the real CuCl, CuBr and CuI unstable, and halides with less Cu too stable.", "Without a U, r²SCAN+rVV10 can turn an insulating oxide or halide with moments into a metal.", "r²SCAN+rVV10 can give a metal moments that are too large, or that the real one lacks, and can choose the wrong order."], "values": {"band_gap_eV": 0.0}, "structure": {"cell": {"a": 10.391, "b": 7.199, "c": 9.488, "beta": 97.49}, "sites": [["Rb", "2a", 0, 0, 0], ["Cu", "4i", 0.3618, 0, 0.7117], ["Tc", "2c", 0, 0, 0.5], ["Br", "4i", 0.2398, 0, 0.4845], ["Br", "4i", 0.3286, 0, 0.9453], ["Br", "8j", 0.0272, 0.245, 0.692]], "relaxed_in": "r²SCAN+rVV10", "starting_structure": "a calculated one from the Alexandria database"}, "ground_state": {"method": "r²SCAN+rVV10", "program": "dft", "energy_above_hull_meV_per_atom": 79, "band_gap_eV": 0.0, "magnetic_order": "antiferromagnetic"}, "notes_on_the_results": {"notes": ["The remaining notes are on the crystal's structure and ground state.", "The ground state's Fermi level lies about 0.1 eV below a gap of about 0.7 eV, with 2 holes between them for every 24 atoms."]}, "run_times": {"this_property": ["HSE06 single point with band energies, 2 runs (24 atoms, 16 k-points, bands at 5 k-points, spin-polarised): 51 to 56 s each on 32 vCPUs (AMD EPYC).", "PBEsol+U single point, 6 runs (24 atoms, 6 k-points, spin-polarised): 8 to 10 s each on 4 vCPUs (AMD EPYC), summing to 58 s.", "PBEsol+U search for the lowest filling of the orbitals (24 atoms, 6 k-points, spin-polarised, light settings): 16 s on 4 vCPUs (AMD EPYC).", "Together these used 62 vCPU-minutes."]}}